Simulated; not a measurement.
{"formula": "Sr2BiInS5", "space_group": "Cmc2_1", "property": "band gap under pressure", "method": {"name": "r²SCAN+rVV10, from cells of slightly less and more volume with the shape and atoms relaxed, at 0 K", "program": "dft", "known_error": "In our tests of r²SCAN on nine mostly stiff crystals without moments, the gap's dE/d ln V was on average 1.0 eV from the measured one and its dE/dP 7 meV per GPa, though a soft crystal's error per GPa can be many times that."}, "notes": ["The slopes leave out spin–orbit coupling, which can change them.", "The remaining notes are on the crystal's structure and ground state.", "Without spin–orbit coupling, the gap in r²SCAN+rVV10 of a compound of Pb, Bi or Po can be far wider than the real one, as it is in PbTe and Bi₂Te₃.", "With spin–orbit coupling a gap in r²SCAN+rVV10 is usually too narrow, so it needn't be nearer the real one than the gap without."], "caution": "Some of these results are doubtful; see the notes after them.", "structure": {"cell": {"a": 4.061, "b": 17.787, "c": 12.425}, "sites": [["Sr", "4a", 0, 0.1101, 0], ["Sr", "4a", 0, 0.1293, 0.3717], ["Bi", "4a", 0, 0.2174, 0.6603], ["In", "4a", 0, 0.4477, 0.2382], ["S", "4a", 0, 0.0448, 0.6244], ["S", "4a", 0, 0.2817, 0.0093], ["S", "4a", 0, 0.316, 0.3207], ["S", "4a", 0, 0.3634, 0.6824], ["S", "4a", 0, 0.4933, 0.9127]], "relaxed_in": "r²SCAN+rVV10", "starting_structure": "a calculated one from the Alexandria database"}, "values": {"gap_slope_with_pressure_meV_per_GPa": -7.5, "gap_slope_with_log_volume_eV": 0.37, "least_direct_gap_slope_with_log_volume_eV": -0.28, "hydrostatic_bulk_modulus_GPa": 48.9}, "ground_state": {"method": "r²SCAN+rVV10", "program": "dft", "energy_above_hull_meV_per_atom": 0, "band_gap_eV": 1.86, "band_gap_with_spin_orbit_eV": 1.66, "magnetic_order": "none"}, "notes_on_the_results": {"notes": ["With 2% less and more volume (steps of 0.02 in ln V), and the shape and atoms relaxed, the pressure changes by +1.02 and −0.94 GPa, which is a bulk modulus of 48.9 GPa. Each 1% of volume changes a by 0.22%, b by 0.43% and c by 0.34%.", "The r²SCAN+rVV10 gap changes by −7 meV when squeezed and by +7 meV when stretched, so dE/d ln V is 0.37 eV and dE/dP is −7.5 meV per GPa.", "The least direct gap changes by +6 meV when squeezed and by −5 meV when stretched, so its dE/d ln V is −0.28 eV and its dE/dP is 5.7 meV per GPa.", "A slope of under 1 eV in the volume is within the method's error, so even its sign is unsure."]}, "run_times": {"this_property": ["r²SCAN+rVV10 relaxation in a fixed cell, 6 runs (18 atoms, 120 k-points): from 22 s (1 step) to 69 s (7 steps) on 16 vCPUs (AMD EPYC), summing to 4.4 min.", "r²SCAN+rVV10 single point with band energies, 3 runs (18 atoms, 24 k-points, bands at 56 k-points): 22 to 23 s each on 16 vCPUs (AMD EPYC), summing to 67 s.", "Together these used 88 vCPU-minutes."]}}